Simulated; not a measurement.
{"step": "Mo(CO)6* → Mo(CO)5* + CO*", "covered_by": "Cl*, 10 in the cell, or 6.1 a nm²", "face": "tetragonal MoSi₂(112)", "about": "Part of a network of reactions for the thermal atomic layer deposition of MoSi2 on itself. The slab was cut from the crystal at rev-vdW-DF2's lattice (a = 3.215, c = 7.867 Å), and is 8.3 Å thick, with its lowest 57% of atoms held and Si outermost. In rev-vdW-DF2 it had the lowest surface energy of 19 endings of 9 low-index faces that aren't polar, each in its smallest cell, at chemical potentials midway between those of the film's equilibria with its two neighbouring solids. In rev-vdW-DF2's tests of this slab with Cl, CO and an adatom, a finer k-mesh than the energies' moved an energy of adsorption by up to 0.02 eV (1.8%), a wider cell (where the site was the same) by 0.03 eV (2.3%), and more held layers by 0.09 eV (7.4%), where the percentages are of those energies' mean size. Its outer atoms shift off their symmetric places, in patterns that lie within 0.02 eV a cell of one another. The film is taken to be this form of the crystal, though it may grow in another, or be amorphous.", "method": "Plane-wave PAW DFT in our DFT code. rev-vdW-DF2 made the structures and vibrations, from starts that learned potentials proposed, and r²SCAN+rVV10, optB88-vdW and RPBE are single points on those structures. optB88-vdW is close kin to rev-vdW-DF2, so their agreement shows little. RPBE has no dispersion, so it binds large fragments too weakly, to the slab and to each other. A star marks what is adsorbed. Energies are electronic, with no zero-point energy unless they say so. PET-MAD ran with D3 dispersion. The slab is Mo32Si80, with its lowest 64 atoms held, in a cell of 1.65 nm² by 27.5 Å, with a dipole correction. Its k-mesh is 2×2 shifted for structures and 2×2 shifted for energies, which are extrapolated from a Gaussian smearing of 0.2 eV. Each energy had a search for lower electronic states. rev-vdW-DF2's also tested for a magnet, and the other methods have spin only where it found one. In a bond or a structure the slab's atoms are marked (s) and the layer's (l), and z is from the slab's highest atom under the layer alone. Atoms count as bonded within 1.22 times the sum of their covalent radii plus 0.1 Å, and hollows of different stacking aren't told apart. Wavenumbers are with the slab held still, so by the reduced mass the stretch of a bond to one of its atoms is too low, by up to about half where that atom is much the lighter. The layer is held still too, so the stretch of a heavy atom's bond to one of its light atoms can be several times too low. The layer's copies are spectators, and whatever the equation names is added to them. Every structure has that same count, which stay whole on the slab but are arranged anew, and its energy is taken against the layer alone, as its own search arranged it, which needn't be the lowest way. What is added can squeeze the spectators into the rest of a small cell, which can cost more than on a wide face at this coverage. Only a metal atom that is added, bare or in a complex, may bond to spectators, and not if one of its ligands is their like. Any other bond to one counts as another species, and so as another step. Whether such a layer would form, or last at a process's temperature, isn't tested here. Each reactant and product is at its lowest found, in a cell of its own with the whole layer. But Mo(CO)6* was sought by landing the free molecule, so a lower form may lie behind a barrier. A path may pass through such a form, and the values still count from the given one.", "the_layer_alone_in_rev-vdW-DF2": {"copies_by_their_bonds": {"Cl to 1 Si": 8, "Cl to 1 Mo and 1 Si": 2}, "it_rebuilds_the_face": "It moves atoms of the slab by up to about 1.4 Å."}, "search": "The learned potential PET-MAD began 18 scans and 40 guesses with the bonds half made, tried tops in 64 further arrangements of the spectators, and refined the lowest. Another search began from a low pose of Mo(CO)6* that DFT had relaxed. DFT tried only the lowest few paths, and a lower one may exist. Moves between sites, of the spectators too, are taken to be faster than the step.", "known_errors": ["Against 15 barriers of small molecules on Ru, Rh, Ir and NiAl, derived from measurements (three are those of functionals that match molecular beams, one of them RPBE), the mean absolute error was 0.41 eV (46% of the mean size) in rev-vdW-DF2, 0.50 (55%) in r²SCAN+rVV10, 0.35 (39%) in optB88-vdW and 0.16 (18%) in RPBE. On average rev-vdW-DF2 put the 7 from the gas 0.56 eV (77%) too low, the 5 splittings on the surface 0.29 eV (31%) too low and the 3 recombinations 0.28 eV (22%) too high. In rev-vdW-DF2, 29 differences between them of over 0.2 eV (0.87 on average) were 58% off, and 86% had the right sign. So rev-vdW-DF2 missed our pass mark (0.2 eV and 25%, with differences under 50% off and 85% right in sign). RPBE met it. Trends between faces are barely tested. No measured case had a halogen, a precursor or a large ligand, or was on Mo or a silicide.", "In all 26 whole reactions that were checked against tabulated enthalpies (of metal halides, carbonyls and RuO₄), all four methods put the way from the gaseous precursor to the film too far uphill, by a mean 1.6 to 1.9 eV a molecule (47% to 57% of the mean size). Their spread doesn't show this error, and how it's shared among the steps is unknown.", "That check is of clean faces. Among spectators only two values were checked, water's binding among O on Ru and CO's barrier to burning among O on Rh (with 0.44 of a layer, against the measured 0.5), and the mean absolute error was 0.18 eV (20% of the mean size) in rev-vdW-DF2, 0.33 (37%) in r²SCAN+rVV10, 0.18 (21%) in optB88-vdW and 0.27 (30%) in RPBE. These are too few for a pass.", "A lower arrangement may exist. A fragment that is no step's reactant has seldom had such a start.", "Of 161 random states and tops on covered faces, a search twice as long from another seed found one lower by over 0.1 eV for 29 (18%), by 1.12 eV at most, and only a higher one for 25. It found one for 1 of the 2 that had none.", "In 14 random cases with no spin in the narrower cells, VASP's r²SCAN+rVV10 gave the saddles' heights over their two ends within 0.008 eV of this program's on average (1.0% of their mean size), and 0.04 eV at worst."], "outcome": "The top is a saddle that was converged on DFT's forces, with a negative curvature along its mode. DFT relaxations from its two sides gave the structures before and after it. Those could stop at 0.05 eV/Å, so either may be a shelf and no true minimum.", "top_above_the_reactants_eV": {"covered": {"rev-vdW-DF2": 1.58, "r²SCAN+rVV10": 1.59, "optB88-vdW": 1.55, "RPBE": 1.68, "range": "0.13 eV, 8% of their mean size (0.04 eV without RPBE)"}, "clean": {"rev-vdW-DF2": 0.68, "r²SCAN+rVV10": 0.76, "optB88-vdW": 0.71, "RPBE": 0.82}}, "top_above_the_free_molecule_eV": {"covered": {"rev-vdW-DF2": 1.07, "r²SCAN+rVV10": 1.0, "optB88-vdW": 0.84, "RPBE": 2.0, "range": "1.16 eV, 95% of their mean size (0.23 eV without RPBE)", "signs": "agree"}, "clean": {"rev-vdW-DF2": 0.14, "r²SCAN+rVV10": 0.14, "optB88-vdW": 0.07, "RPBE": 1.83}}, "rise_of_the_top_from_the_clean_face_eV": {"rev-vdW-DF2": 0.93, "r²SCAN+rVV10": 0.86, "optB88-vdW": 0.76, "RPBE": 0.16, "range": "0.77 eV, 114% of their mean size (0.17 eV without RPBE)", "signs": "agree"}, "rates": {"about": "By transition-state theory, at kT/h over the highest in free energy of the top and the two sides, with no tunnelling, diffusion or count of equivalent paths. Where two fragments meet, a constant is per site, and is to be multiplied by both coverages. The adsorbate's atoms vibrate harmonically on a rigid slab, with imaginary modes and those under 50 cm⁻¹ raised to that, which understates the entropy of what is loosely bound. They leave out the layer's own vibrations and the entropy of its arrangements. The products apart have no energy here, so no rise to them is counted.", "°C": [200, 300, 400], "forward": {"rev-vdW-DF2_zero_point_change_to_the_top_eV": -0.05, "rev-vdW-DF2_prefactor_over_the_top_at_300_°C_per_s": "1.4e+13", "log10_rate_constant_per_s": {"rev-vdW-DF2": [-3.2, -0.3, 1.8], "r²SCAN+rVV10": [-3.3, -0.4, 1.7], "optB88-vdW": [-2.9, 0.0, 2.0], "RPBE": [-4.2, -1.1, 1.0], "range": [1.3, 1.1, 1.0], "range_without_RPBE": [0.4, 0.4, 0.3]}}, "from_the_gas": {"about": "Of an ideal gas that is trapped at every collision, and then either leaves or takes this step, on 15 sites a nm². It assumes a free way to where the path begins, which may be a ready hole in the layer, so the real chance may be orders of magnitude lower.", "collisions_per_site_and_s_at_10_Pa": [5000.0, 4500.0, 4200.0], "log10_chance_per_collision_if_the_way_in_is_free": {"rev-vdW-DF2": [-15.1, -13.0, -11.4], "r²SCAN+rVV10": [-14.3, -12.3, -10.8], "optB88-vdW": [-12.6, -10.9, -9.6], "RPBE": [-25.0, -21.1, -18.3], "range": [12.4, 10.2, 8.7], "range_without_RPBE": [2.5, 2.1, 1.8]}}}, "in_rev-vdW-DF2": {"apart": {"Mo(CO)6*": "it lies clear of the slab"}, "along_the_path": {"before": {"eV_against_the_top_on_the_structures_mesh": -1.57, "parting_Mo1–C8_Å": 2.04, "bonded": "it lies clear of the slab"}, "top": {"eV_against_the_top_on_the_structures_mesh": 0.0, "parting_Mo1–C8_Å": 3.1, "bonded": "it lies clear of the slab"}, "after": {"eV_against_the_top_on_the_structures_mesh": -0.22, "parting_Mo1–C8_Å": 4.79, "bonded": "it lies clear of the slab; Mo to a spectator's Cl"}}, "at_the_top": {"bonds_to_the_slab_Å": "none, and the nearest contact is 3.23 Å", "own_bonds_Å": {"Mo1–C2": 2.05, "C2–O3": 1.15, "Mo1–C4": 2.06, "C4–O5": 1.15, "Mo1–C6": 2.06, "C6–O7": 1.15, "C8–O9": 1.14, "Mo1–C10": 1.94, "C10–O11": 1.16, "Mo1–C12": 2.05, "C12–O13": 1.15}, "bader_charge_e": -0.01, "bader_charges_e": {"Mo1": 1.36, "C2": 0.84, "O3": -1.1, "C4": 0.86, "O5": -1.1, "C6": 0.86, "O7": -1.1, "C8": 1.06, "O9": -1.14, "C10": 0.82, "O11": -1.11, "C12": 0.85, "O13": -1.1}, "work_function_eV": {"the_layer_alone": 5.62, "with_it": 6.05}, "wavenumbers_cm-1": "86i 16 23 24 46 49 55 64 67 75 79 85 88 91 96 101 140 185 333 365 369 378 379 399 407 463 486 519 529 535 579 585 613 1951 1958 1960 1990 2049 2067", "to_the_nearest_spectators_Å": ["Mo1–Cl(l) 3.02", "O9–Cl(l) 3.16", "O9–Cl(l) 3.30"], "structure_Å": "Mo1 0.00 0.00 4.12; C2 1.62 1.22 4.37; O3 2.52 1.91 4.61; C4 -1.66 -1.22 4.09; O5 -2.59 -1.90 4.15; C6 1.28 -1.61 4.24; O7 1.99 -2.50 4.40; C8 0.33 1.98 1.76; O9 0.92 2.95 1.81; C10 -0.08 -0.06 6.06; O11 -0.13 -0.10 7.22; C12 -1.25 1.62 4.28; O13 -1.94 2.52 4.50; Cl(l) 0.06 -1.31 1.40; Cl(l) -0.28 5.85 1.45; Cl(l) 3.53 4.14 0.19"}}, "notes": ["Mo(CO)6* is bound differently on the clean face (Mo to 1 Si; C to 2 Si; O to 1 Si), so the two faces' values are of unlike states.", "The two faces' tops are bound in unlike ways, so their difference includes a change of path.", "In RPBE the reactant lies above the free molecule at this structure, so barriers and rates from that state mean little there."], "doubts": ["Some of these results are doubtful; see the notes after them."], "notes_on_the_results": {"doubts": ["Mo(CO)6*, with the layer, moves an atom of the slab by about 1.36 Å, so it doesn't simply lie on the face as that was cut.", "In rev-vdW-DF2 1 of 4 starts of Mo(CO)6* on the clean face didn't stay as they were. The lowest of those became Mo(CO)5* + CO*, 0.20 eV below the given state, which may be short-lived.", "The top, with the layer, moves an atom of the slab by about 1.37 Å, so it doesn't simply lie on the face as that was cut."]}, "run_times": ["a search for a fragment's layers with the learned potential PET-MAD (136 atoms): 4,446 s on 16 vCPUs (AMD EPYC).", "anneals by molecular dynamics, and relaxations with a learned potential, and not DFT (122 atoms): 77 s on one shared H100.", "relaxations with a learned potential, and not DFT (122 atoms): 1 s on one shared H100.", "rev-vdW-DF2 relaxation of a slab in our DFT code, 5 runs (122 atoms): 123 to 270 s each on 16 vCPUs (AMD EPYC, Intel Xeon).", "rev-vdW-DF2 single point on a slab in our DFT code, with a search for lower electronic states, 4 runs (122 to 135 atoms): 42 to 331 s each on 16 vCPUs (AMD EPYC, Intel Xeon).", "a search for a fragment's poses with the learned potential PET-MAD (125 atoms): 2,367 s on 16 vCPUs (AMD EPYC).", "a search for a step's saddles with the learned potential PET-MAD, 3 runs (125 to 135 atoms): 1,772 to 4,604 s each on 16 vCPUs (AMD EPYC, Intel Xeon).", "a search for a fragment's poses among spectators with the learned potential PET-MAD (135 atoms): 2,258 s on 16 vCPUs (Intel Xeon).", "rev-vdW-DF2 search for a saddle and its ends in our DFT code, with the learned potential PET-MAD choosing the steps, 2 runs (135 atoms): 3,350 to 6,157 s each on 16 vCPUs (Intel Xeon).", "r²SCAN+rVV10 single point on a slab in our DFT code, with a search for lower electronic states, 2 runs (122 to 135 atoms): 146 to 151 s each on 16 vCPUs (AMD EPYC).", "optB88-vdW single point on a slab in our DFT code, with a search for lower electronic states, 2 runs (122 to 135 atoms): 67 to 81 s each on 16 vCPUs (AMD EPYC, Intel Xeon).", "RPBE single point on a slab in our DFT code, with a search for lower electronic states, 2 runs (122 to 135 atoms): 41 to 76 s each on 16 vCPUs (AMD EPYC, Intel Xeon).", "rev-vdW-DF2 force constants of an adsorbate by finite differences in our DFT code, 3 runs (135 atoms): 866 to 1,282 s each on 16 vCPUs (Intel Xeon)."]}